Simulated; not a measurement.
{"material": "amorphous SiO₂/largely crystalline HfO₂ with an oxide layer of 50% La and 50% Na", "family": "dipole layers between amorphous silica and largely crystalline hafnia", "design": {"dopant": "Na", "codopant": "La", "share": 50}, "added_cations_1e14_per_cm2": {"La": 3.63, "Na": 3.63}, "method": "Learned potentials made this structure. NEP89 quenched the two films, and PET-MAD relaxed them, and then, with every mass set to 25 u, melted the middle of the stack at 5000 K, held it at 3200 K for 4.5 ps, cooled it to 1400 K in 9 ps and then to 100 K, and relaxed it. r²SCAN at 500 eV (PAW, Γ point, dipole correction) then relaxed it for up to 12 steps, towards 0.12 eV/Å. Atoms tagged 0 stayed where the potentials put them, and those tagged 2 moved as one body. The undoped stacks' and crystalline oxides' values were calculated beforehand in the DFT code, with the same PAW files. A threshold shift is the vacuum step of a blank, which is the same stack with a layer of HfO₂, less this stack's.", "check_against_measurements": "This method missed its check: for six elements, differences between mean shifts were 0.32 V off, where 0.25 was allowed and predicting no change gives 0.44. That supports a large change's direction, and not its size. The other quantities are unchecked. No measured shift was compared for Na.", "limits": "There is no silicon channel, gate metal or fixed charge, and the layer was put at the interface by hand. The potentials have no explicit long-range electrostatics. PET-MAD's energies favour large dipoles more than r²SCAN's do, so it probably exaggerates differences between layers. The slab's free faces can set its gap. The melt's height is fixed by an assumed volume for each oxide, which the added thickness mostly repeats.", "note": "This is one small glass. Its step scatters from glass to glass by 0.6 to 1.2 V, depending on the layer, so only the mean of many is a prediction. A state's shares are as the DFT code divides it among the atoms, and another division would give other shares.", "zero_of_the_shifts": "The blank only adds HfO₂ to HfO₂, which should shift nothing, yet its vacuum step lies 0.26 ± 0.05 V from that of the stack with no layer, for an unknown cause. So the zero of these shifts is unsure by about that much, and those from the blank were mostly more negative than the measured ones.", "threshold_shift_of_all_cells_V": {"mean": -1.167, "standard_error": 0.083, "cells": 125, "mean_from_the_stack_with_no_layer": -0.897}, "r2SCAN": {"vacuum_step_hafnia_less_silica_eV": 0.458, "slab_gap_eV": 3.732, "highest_filled_state_shares": {"O": 0.93, "Si": 0.02, "Hf": 0.02, "La": 0.03, "Na": 0.0}, "lowest_empty_state_shares": {"O": 0.7, "Si": 0.21, "Hf": 0.0, "La": 0.01, "Na": 0.08}, "threshold_shift_V": -1.748, "largest_force_left_eV_per_angstrom": 0.228, "dopants": {"La": {"effective_coordination_number": 6.01, "oxygen_bond_angstrom": 2.477, "share_of_its_oxygens_on_Si": 0.6, "share_of_its_oxygens_on_Hf": 0.55}, "Na": {"effective_coordination_number": 3.42, "oxygen_bond_angstrom": 2.331, "share_of_its_oxygens_on_Si": 0.93, "share_of_its_oxygens_on_Hf": 0.14}}, "Si_O_Si_bridges": 40, "oxygens_on_one_Si": 16, "O_O_bonds": 0}, "structure_from_the_learned_potentials": {"cell_angstrom": [10.5, 10.5, 29.0], "elements": "O Si O Si O O O Si Si Si Si O O O O O O O Si O O O O O O O O Si Si O O O Si Si Si Si O O O O O Si O Si Si O O Si O O O Si Si Si O O Si O O O O O O O O O O Si Si O O Si O O O Hf Hf O O O O Hf Hf O O Hf O O O Hf Hf O Hf O O O O O O Hf Hf Hf O Hf Hf O O O O O O O O O Hf Hf Hf O O O O Hf Hf O O O Hf O O Hf O Hf Hf O Hf O O O O Hf O O O O La La O O La O Na O Na O La O Na O Na O", "tags": "0001110010001000011100110010001011000011000011100001111111001111101111101221112211222212211111211122221112111111111222212222221111212121221222221111111111111111", "positions_angstrom": [[5.39, 8.342, 6.024], [2.246, 3.444, 6.108], [2.34, 6.485, 8.092], [3.586, 8.761, 11.265], [9.085, 5.208, 10.891], [6.38, 7.304, 16.38], [1.194, 2.421, 5.39], [0.856, 8.887, 6.606], [7.717, 4.487, 10.36], [4.861, 2.137, 6.722], [2.404, 6.354, 6.463], [0.125, 1.775, 7.715], [9.746, 9.215, 10.465], [1.341, 10.381, 6.169], [5.27, 7.155, 8.339], [6.27, 3.005, 6.734], [5.158, 4.375, 8.583], [3.394, 3.687, 10.356], [1.918, 0.926, 11.253], [5.47, 1.398, 14.975], [3.773, 2.955, 5.815], [7.704, 4.504, 8.618], [2.12, 4.324, 16.091], [6.772, 9.803, 14.423], [3.962, 6.274, 6.094], [1.108, 8.76, 8.204], [2.582, 7.971, 10.241], [6.443, 4.4, 7.587], [5.823, 9.786, 6.638], [7.312, 9.922, 6.049], [7.531, 0.294, 10.478], [1.628, 7.661, 5.868], [6.856, 0.952, 14.281], [6.972, 1.71, 11.12], [0.986, 2.712, 8.695], [5.941, 8.342, 9.195], [6.418, 5.698, 6.595], [5.719, 9.681, 8.266], [3.157, 10.368, 11.13], [0.727, 8.002, 12.519], [4.353, 1.982, 8.273], [0.433, 1.247, 6.212], [5.031, 0.62, 6.164], [8.786, 10.09, 6.601], [10.345, 9.245, 12.032], [5.13, 8.598, 10.594], [3.666, 8.156, 12.744], [1.553, 7.498, 9.105], [9.752, 8.802, 6.338], [9.444, 0.815, 5.75], [1.853, 4.984, 5.773], [2.583, 3.777, 11.783], [0.107, 5.143, 10.404], [0.002, 6.604, 16.303], [0.694, 0.165, 11.965], [2.275, 2.222, 12.194], [6.032, 5.697, 16.246], [5.576, 2.213, 10.458], [0.121, 3.906, 9.342], [8.699, 10.322, 8.217], [7.519, 8.309, 9.554], [6.445, 5.03, 11.056], [0.243, 5.779, 17.74], [0.389, 6.582, 9.738], [1.511, 1.646, 9.817], [2.088, 3.343, 7.707], [1.225, 4.738, 11.53], [8.428, 9.669, 9.7], [4.618, 3.097, 9.47], [8.035, 2.844, 10.617], [6.837, 1.455, 12.692], [5.295, 6.881, 6.738], [6.135, 7.769, 19.667], [7.835, 0.721, 23.606], [7.506, 9.471, 21.792], [4.528, 5.936, 19.495], [7.363, 0.85, 18.381], [9.221, 7.593, 16.518], [10.275, 0.726, 23.555], [4.978, 9.477, 21.596], [3.605, 0.715, 19.464], [2.016, 4.223, 18.095], [1.144, 4.22, 22.081], [2.584, 4.219, 23.608], [5.025, 7.725, 23.554], [8.98, 5.971, 23.181], [8.825, 0.768, 19.794], [7.834, 4.22, 23.61], [2.257, 2.47, 21.793], [10.025, 2.484, 19.478], [7.502, 7.941, 18.04], [0.883, 0.762, 19.961], [7.293, 4.116, 18.299], [5.476, 5.334, 17.785], [2.584, 0.72, 23.607], [0.825, 2.397, 17.917], [8.024, 6.021, 18.402], [8.902, 7.932, 19.602], [7.507, 2.472, 21.794], [3.729, 5.97, 23.182], [3.73, 9.469, 23.181], [6.394, 4.222, 22.082], [2.936, 0.748, 16.069], [9.733, 5.975, 19.549], [10.042, 9.619, 19.459], [2.256, 9.471, 21.793], [2.953, 6.057, 18.112], [0.864, 7.714, 19.857], [8.568, 9.773, 17.74], [0.794, 4.276, 19.868], [4.965, 5.346, 15.102], [6.054, 4.212, 19.979], [8.233, 1.32, 15.032], [3.26, 4.493, 13.03], [4.637, 2.531, 19.488], [1.143, 0.721, 22.082], [8.98, 2.471, 23.183], [10.275, 4.226, 23.552], [10.229, 2.478, 21.597], [3.453, 9.281, 17.766], [7.835, 7.72, 23.607], [1.144, 7.721, 22.079], [8.98, 9.47, 23.182], [2.584, 7.719, 23.605], [10.228, 9.48, 21.596], [10.228, 5.98, 21.596], [4.761, 9.452, 19.438], [3.369, 2.676, 17.825], [8.568, 2.479, 17.898], [2.094, 7.858, 18.243], [2.257, 5.969, 21.793], [2.202, 0.813, 17.949], [6.394, 7.721, 22.081], [6.119, 0.675, 19.982], [6.393, 0.72, 22.081], [8.801, 4.148, 19.77], [7.507, 5.97, 21.795], [10.275, 7.726, 23.552], [3.591, 7.792, 19.777], [3.729, 2.47, 23.183], [4.979, 2.476, 21.599], [5.024, 4.225, 23.554], [5.025, 0.722, 23.553], [4.978, 5.979, 21.598], [9.095, 9.608, 15.274], [1.876, 6.485, 13.853], [6.038, 9.751, 17.772], [0.868, 9.653, 17.918], [3.799, 3.135, 15.384], [7.275, 4.626, 16.252], [6.88, 8.927, 12.335], [6.023, 2.408, 18.02], [8.459, 2.245, 8.366], [10.439, 5.786, 14.926], [4.628, 9.73, 15.742], [9.08, 9.423, 13.002], [5.31, 5.52, 12.854], [1.411, 7.504, 16.184], [9.143, 3.395, 15.64], [3.489, 4.22, 19.758]]}, "structure_after_r2SCAN": {"cell_angstrom": [10.5, 10.5, 29.0], "elements": "O Si O Si O O O Si Si Si Si O O O O O O O Si O O O O O O O O Si Si O O O Si Si Si Si O O O O O Si O Si Si O O Si O O O Si Si Si O O Si O O O O O O O O O O Si Si O O Si O O O Hf Hf O O O O Hf Hf O O Hf O O O Hf Hf O Hf O O O O O O Hf Hf Hf O Hf Hf O O O O O O O O O Hf Hf Hf O O O O Hf Hf O O O Hf O O Hf O Hf Hf O Hf O O O O Hf O O O O La La O O La O Na O Na O La O Na O Na O", "tags": "0001110010001000011100110010001011000011000011100001111111001111101111101221112211222212211111211122221112111111111222212222221111212121221222221111111111111111", "positions_angstrom": [[5.39, 8.342, 6.024], [2.246, 3.444, 6.108], [2.34, 6.485, 8.092], [3.583, 8.884, 11.204], [9.072, 5.225, 10.884], [5.689, 8.097, 15.862], [1.194, 2.421, 5.39], [0.856, 8.887, 6.606], [7.707, 4.521, 10.339], [4.861, 2.137, 6.722], [2.404, 6.354, 6.463], [0.125, 1.775, 7.715], [9.713, 9.348, 10.463], [1.341, 10.381, 6.169], [5.27, 7.155, 8.339], [6.27, 3.005, 6.734], [5.158, 4.375, 8.583], [3.308, 3.718, 10.243], [1.942, 0.97, 11.209], [5.196, 1.849, 14.627], [3.773, 2.955, 5.815], [7.704, 4.504, 8.618], [1.791, 4.994, 15.531], [6.584, 10.246, 14.37], [3.962, 6.274, 6.094], [1.108, 8.76, 8.204], [2.609, 7.992, 10.217], [6.443, 4.4, 7.587], [5.823, 9.786, 6.638], [7.312, 9.922, 6.049], [7.45, 0.345, 10.414], [1.628, 7.661, 5.868], [6.664, 1.346, 14.167], [6.945, 1.782, 11.027], [0.986, 2.712, 8.695], [5.941, 8.342, 9.195], [6.418, 5.698, 6.595], [5.719, 9.681, 8.266], [3.201, 10.475, 10.944], [0.697, 8.022, 12.295], [4.353, 1.982, 8.273], [0.433, 1.247, 6.212], [5.031, 0.62, 6.164], [8.786, 10.09, 6.601], [10.351, 9.317, 12.008], [5.124, 8.578, 10.584], [3.631, 8.522, 12.755], [1.553, 7.498, 9.105], [9.752, 8.802, 6.338], [9.444, 0.815, 5.75], [1.853, 4.984, 5.773], [2.565, 3.814, 11.705], [0.088, 5.157, 10.391], [-0.586, 7.311, 15.737], [0.777, 0.194, 11.98], [2.291, 2.266, 12.133], [5.341, 6.512, 15.703], [5.527, 2.274, 10.436], [0.121, 3.906, 9.342], [8.699, 10.322, 8.217], [7.52, 8.322, 9.536], [6.436, 5.084, 11.016], [-0.295, 6.563, 17.206], [0.376, 6.58, 9.696], [1.486, 1.64, 9.785], [2.088, 3.343, 7.707], [1.189, 4.741, 11.513], [8.377, 9.711, 9.704], [4.575, 3.118, 9.443], [8.028, 2.88, 10.517], [6.865, 1.703, 12.588], [5.295, 6.881, 6.738], [5.552, 8.521, 19.047], [7.272, 1.544, 22.994], [6.944, 10.294, 21.181], [3.952, 6.769, 18.918], [6.834, 1.669, 17.715], [8.663, 8.346, 15.934], [9.713, 1.549, 22.943], [4.415, 10.3, 20.985], [3.077, 1.469, 18.884], [1.48, 5.012, 17.537], [0.582, 5.044, 21.47], [2.021, 5.043, 22.996], [4.462, 8.549, 22.943], [8.418, 6.794, 22.57], [8.261, 1.602, 19.167], [7.272, 5.044, 22.998], [1.695, 3.294, 21.182], [9.46, 3.317, 18.869], [6.966, 8.767, 17.392], [0.327, 1.562, 19.334], [6.718, 4.947, 17.703], [4.852, 6.061, 17.22], [2.022, 1.543, 22.996], [0.266, 3.195, 17.296], [7.462, 6.82, 17.733], [8.307, 8.732, 19.006], [6.944, 3.295, 21.183], [3.166, 6.793, 22.571], [3.167, 10.292, 22.57], [5.832, 5.046, 21.471], [2.469, 1.522, 15.537], [9.136, 6.789, 18.96], [9.468, 10.433, 18.884], [1.694, 10.294, 21.181], [2.396, 6.871, 17.492], [0.282, 8.564, 19.25], [8.083, 10.559, 17.207], [0.234, 5.07, 19.274], [4.208, 6.263, 14.612], [5.503, 4.995, 19.372], [7.938, 1.915, 14.97], [3.328, 4.568, 12.855], [4.117, 3.316, 18.921], [0.581, 1.544, 21.47], [8.418, 3.295, 22.571], [9.713, 5.049, 22.94], [9.667, 3.301, 20.986], [2.925, 10.01, 17.155], [7.273, 8.544, 22.995], [0.582, 8.544, 21.468], [8.417, 10.294, 22.57], [2.022, 8.543, 22.994], [9.666, 10.303, 20.984], [9.666, 6.803, 20.984], [4.223, 10.224, 18.835], [2.784, 3.422, 17.36], [7.992, 3.351, 17.325], [1.529, 8.646, 17.667], [1.694, 6.793, 21.181], [1.694, 1.61, 17.379], [5.832, 8.544, 21.47], [5.586, 1.541, 19.341], [5.831, 1.544, 21.469], [8.22, 4.983, 19.191], [6.945, 6.793, 21.184], [9.713, 8.549, 22.941], [2.994, 8.601, 19.213], [3.167, 3.293, 22.572], [4.417, 3.3, 20.987], [4.462, 5.048, 22.943], [4.463, 1.546, 22.942], [4.416, 6.803, 20.986], [9.356, 10.476, 15.154], [1.809, 6.624, 13.827], [5.534, 10.509, 17.215], [0.29, 10.467, 17.262], [3.718, 3.664, 15.178], [6.549, 5.406, 15.581], [7.056, 8.817, 12.764], [5.415, 3.217, 17.34], [8.489, 2.264, 8.356], [9.916, 6.272, 14.545], [4.196, 10.204, 15.118], [9.152, 9.608, 13.028], [5.066, 5.952, 12.467], [0.783, 8.279, 15.621], [8.623, 4.275, 15.054], [2.933, 5.036, 19.166]]}, "run_times": ["melt and quench of 2 cells with the learned potential PET-MAD, 64 runs (160 atoms): 2,275 to 6,032 s each on 4 vCPUs (AMD EPYC, Intel Xeon).", "r²SCAN relaxation, 125 runs (160 atoms): 146 to 963 s each on 16 vCPUs (AMD EPYC, Intel Xeon).", "HSE06 single point, 4 runs (160 atoms): 442 to 851 s each on 16 vCPUs (AMD EPYC, Intel Xeon)."]}